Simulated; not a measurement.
{"material": "rutile TiO₂, as a (111) film at 0% biaxial strain", "wanted": "its permittivity, soft modes and gap, as a capacitor's dielectric", "series": ["rutile TiO₂, as a (hkl) film at 0% biaxial strain: the film's plane changes", "rutile TiO₂, as a (111) film under biaxial strain: the strain changes"], "method": "Plane-wave PAW DFT in VASP 6.6.1 (a patched build, r10), at 0 K and without spin, in a neutral periodic cell, Ti₈O₁₆. It has a cutoff of 600 eV, mostly the GW potentials, a correction for Pulay stress, and 16 k-points, moved a quarter of a step off Γ. The learned potential PET-MAD searched for distortions from 33 shaken starts, and PBEsol relaxed its lowest minimum. Each functional relaxed the atoms and the lattice itself, and went on downhill wherever a vibration at Γ was unstable, alone or with a strain, whose stiffness was taken from the learned potential. So only distortions with this cell's period were tried. The film is a bulk cell with no surfaces, which can stretch and shear out of its plane. Its strain is counted from the stress-free cell's lattice in the same functional, made tetragonal at its own volume, and is positive in tension. Force constants are by central differences: along all 69 directions in PBEsol, and along the soft and polar ones (14 in r²SCAN+rVV10 and 14 in the LDA) in the others, with PBEsol's between the rest. Optical permittivities and Born charges are by perturbation theory, which VASP doesn't have for meta-GGAs. So each permittivity that is labelled r²SCAN+rVV10 has that functional's structure and forces, but PBEsol's optical part and Born charges on that structure. For fields of 1 MV/cm, the atoms are relaxed at fixed strain under the field's forces on their zero-field Born charges, with the symmetry that the field leaves. Gaps are on a finer mesh through Γ. A hybrid's is for the r²SCAN+rVV10 structure, as PBEsol's gap there plus the hybrid's change from it on a coarse mesh. The dielectric-dependent hybrid is PBE0 with its share of exact exchange set to 1 over PBEsol's mean optical permittivity there.", "definitions": "Permittivities are relative and at fixed strain, for one domain with classical ions at 0 K, and have no part from moving walls, hopping defects or carriers. a, b and c are the conventional axes of the ideal rutile structure, as this cell deforms them. Where it shears them, values along a, b and c are along the three perpendicular directions that lie nearest to them. A mean is a third of the trace. A numerical range is for every force constant being 0.1 eV/Å² stiffer or softer, and a permittivity is given as over a value where a direction that carries a dipole is too flat to resolve. The permittivity between two fields is the change in electric displacement over the change in field, each applied to the relaxed cell. An axis's soft mode is the lowest transverse vibration that gives at least a tenth of the ions' permittivity along it, or else the one that gives most. Where several give about a tenth, a slight change in the forces can change which that is. Even with no strain, a film's plane can split equal vibrations, and so their share. Vibrations within 5 per cm of each other count as one. A negative frequency is an imaginary one. A polar distortion is one that allows a polarisation which the ions on their ideal sites wouldn't, and may be only a dopant's off-centring. Shifts are from the nearest ideal sites, less the anions' mean shift. Their polarisation has no part from the electrons, and includes that of the atoms that move around a dopant or vacancy, which isn't ferroelectricity. Space groups hold within 0.012 Å, and coordinations are Hoppe's effective ones. A cell's framework is the bonds of the cations on Ti's sites, up to 1.3 times each one's mean length. The cell counts as its phase while it keeps most of the ideal framework's bonds, gains few others, and keeps roughly its shape, so it may be tilted, distorted, or rebuilt around a dopant.", "known_errors": ["Against measurements, where the first method is judged by marks that were set beforehand. In these checks alone, a cell with any polar distortion counts as having a 1/ε of 0, since none of the measured crystals is ferroelectric.", "1/ε of rutile, anatase, SnO₂ and GeO₂ at room temperature, in r²SCAN+rVV10, PBEsol and the LDA: 7 values are off by a mean 27%, 31% and 21%, or with signs −23%, −31% and −19% (mark 20%). That misses.", "1/ε of rutile, titanates and BaZrO₃ under 50 K, in r²SCAN+rVV10, PBEsol and the LDA: 6 values are off by a mean 32%, 49% and 31%, or with signs −27%, −49% and −2.7% (mark 20%). That misses.", "1/ε between undoped oxides or their axes, in r²SCAN+rVV10, PBEsol and the LDA: 20 changes are off by 23%, 24% and 26% of their mean size (mark 50%); the sign is right in 20, 20 and 20 of 20 (mark 80%). That passes. Scored again afterwards, with each polar cell's own permittivity: 20 changes are off by 24%, 26% and 26% of their mean size; the sign is right in 20, 19 and 20 of 20.", "Anatase's soft mode under strain, with no measurement on strained rutile, in r²SCAN+rVV10, PBEsol and the LDA: 3 changes are off by 113%, 121% and 62% of their mean size (mark 50%); the sign is right in 3, 3 and 3 of 3 (mark 100%). That misses.", "SrTiO₃'s permittivity between ±1 MV/cm at room temperature, from a fit that is probably extrapolated, and which of two directions in rutile a field lowers more, in r²SCAN+rVV10, PBEsol and the LDA: 1 value is off by 39%, 54% and 17%, or with signs 39%, 54% and 17% (mark 30%); the sign is right in 1, 1 and 1 of 1 (mark 100%). That misses.", "Undoped oxides' soft modes at room temperature, in r²SCAN+rVV10, PBEsol and the LDA: 11 values are off by a mean 17%, 27% and 15%, or with signs −14%, −27% and −9% (mark 15%). That misses.", "Lattice constants from rutile to RuO₂, IrO₂ and SnO₂, in r²SCAN+rVV10, PBEsol and the LDA: 6 changes are off by 10%, 17% and 16% of their mean size (mark 20%); the sign is right in 6, 6 and 6 of 6 (mark 100%). That passes.", "Undoped oxides' lattice constants at room temperature, in r²SCAN+rVV10, PBEsol and the LDA: 12 values are off by a mean 0.2%, 0.3% and 1.2%, or with signs −0.2%, −0.3% and −1.2% (mark 0.5%). That passes.", "Undoped oxides' optical permittivity, which for the first method is PBEsol's on its structure, in r²SCAN+rVV10, PBEsol and the LDA: 7 values are off by a mean 15%, 16% and 15%, or with signs 15%, 16% and 15% (mark 10%). That misses.", "Undoped oxides' gaps, mostly optical ones, in HSE06, the dielectric-dependent hybrid, r²SCAN+rVV10, PBEsol and the LDA: 18 values are off by a mean 8%, 6%, 29%, 42% and 40%, or with signs −2.6%, 3.0%, −29%, −42% and −40% (mark 10%); 11 changes are off by 38%, 20%, 38%, 48% and 43% of their mean size (mark 50%); the sign is right in 10, 11, 10, 9 and 10 of 11 (mark 80%). That passes.", "Undoped rutile TiO₂ is much too soft here. Its permittivity in r²SCAN+rVV10 is about 270 along a and 440 along c, against a measured 90 and 167 at room temperature, and 115 and 251 at 4 K (Samara and Peercy). So it probably turns polar too readily with strain or dopants. In PBEsol even the stress-free crystal distorts, by its vibration at (½, ½, ¼), which the real one doesn't.", "A ferroelectric cell's permittivity is that of one frozen domain. So a dopant or strain that makes it more polar can lower it here, and yet raise it at room temperature, by bringing the Curie point nearer. No such permittivity has a check against measurements.", "A finer k-mesh moved a soft mode's force constant by up to 0.1 eV/Å² in rutile, anatase and SrTiO₃, which is about 3% of a permittivity of 100, and 30% of one of 1,000. Equivalent axes can differ by as much. Four cases were repeated whole on finer meshes, which moved their gaps by under 1%.", "In the first 63 repeats in Quantum ESPRESSO, with other potentials, PBEsol's 1/ε differed by a median 3%. Soft crystals differed more: KTaO₃'s permittivity was about 330 here and 2,500 there, and BaO's 109 and 75.", "The learned potential slightly favours polar forms. Of the first 135 cells that were searched again from another seed, two ended lower, by 1 and 4 meV per formula unit. "], "doubts": ["Some of these results are doubtful; see the notes after them."], "static_permittivity_normal_to_the_film": {"r²SCAN+rVV10": 360, "PBEsol": 600, "LDA": 272}, "static_permittivity_along_a_b_c": {"r²SCAN+rVV10": [272, 272, 435], "PBEsol": [288, 288, 870], "LDA": [196, 196, 335]}, "mean_static_permittivity": {"r²SCAN+rVV10": 326, "PBEsol": 482, "LDA": 242}, "optical_permittivity_along_a_b_c": {"PBEsol on the r²SCAN+rVV10 structure": [7.4, 7.4, 8.86], "PBEsol": [7.29, 7.29, 8.8], "LDA": [7.44, 7.44, 8.87]}, "normal to the film": {"static_permittivity's_numerical_range": {"r²SCAN+rVV10": [334, 390], "PBEsol": [530, 710], "LDA": [257, 288]}, "permittivity_between_fields_of_±1_MV_per_cm": {"r²SCAN+rVV10": 254, "PBEsol": 335, "LDA": 220}, "polarisation_gained_in_each_field_uC_per_cm2": {"r²SCAN+rVV10": [22.44, 22.44], "PBEsol": [29.54, 29.54], "LDA": [19.42, 19.42]}, "energy_stored_in_each_field_J_per_cm3": {"r²SCAN+rVV10": [9.54, 9.54], "PBEsol": [9.85, 9.85], "LDA": [8.72, 8.72]}}, "soft_mode_along_a_b_c_per_cm": {"r²SCAN+rVV10": [110, 110, 107], "PBEsol": [105, 105, 74], "LDA": [129, 129, 123]}, "its_share_of_the_ions'_permittivity": {"r²SCAN+rVV10": [0.99, 0.99, 1.0], "PBEsol": [1.0], "LDA": [0.97, 0.97, 1.0]}, "the_cell's_lowest_and_highest_optical_vibration_per_cm": {"PBEsol": [12, 795]}, "gap_eV": {"r²SCAN+rVV10": 2.21, "PBEsol": 1.87, "LDA": 1.84, "HSE06": 3.4, "dielectric-dependent hybrid": 3.0}, "dielectric-dependent_hybrid's_share_of_exact_exchange": 0.127, "space_group": {"r²SCAN+rVV10": "P4_2/mnm", "PBEsol": "I2_12_12_1", "LDA": "P4_2/mnm"}, "a_b_c_A": {"r²SCAN+rVV10": [4.584, 4.584, 2.951], "PBEsol": [4.593, 4.593, 2.939], "LDA": [4.552, 4.552, 2.919]}, "angles_deg": {"r²SCAN+rVV10": [90.0, 90.0, 90.0], "PBEsol": [90.0, 90.0, 90.0], "LDA": [90.0, 90.0, 90.0]}, "volume_per_formula_unit_A3": {"r²SCAN+rVV10": 31.0, "PBEsol": 31.0, "LDA": 30.24}, "mean_polar_shift_of_Ti_along_a_b_c_A": {"r²SCAN+rVV10": [0.0, 0.0, 0.0], "PBEsol": [0.0, 0.0, 0.0], "LDA": [0.0, 0.0, 0.0]}, "saddles_that_it_left": {"PBEsol": ["P4_2/mnm, with a vibration of 27i per cm, for a gain of 0.05 meV per formula unit", "Imma, with a vibration of 25i per cm, for a gain of 0.04 meV per formula unit"]}, "as_a_film": {"normal_along_a_b_c": [0.48, 0.48, 0.74], "mean_stress_in_the_plane_GPa": {"r²SCAN+rVV10": 0.0, "PBEsol": 0.0, "LDA": 0.0}, "energy_over_the_stress-free_cell_meV_per_formula_unit": {"r²SCAN+rVV10": 0.0, "PBEsol": 0.0, "LDA": 0.0}}, "what_explains_them_in_r²SCAN+rVV10": {"by_element": {"Ti": {"mean_bond_A": 1.954, "shortest_bond_A": 1.945, "coordination": 6.0, "largest_shift_A": 0.0, "mean_PBEsol_born_charge_along_a_b_c_e": [6.29, 6.29, 7.65]}, "O": {"largest_shift_A": 0.0, "mean_PBEsol_born_charge_along_a_b_c_e": [-3.14, -3.14, -3.83]}}, "framework's_bonds": {"ideal": 48, "lost": 0, "new": 0}, "valence_edge": {"over_the_mean_potential_at_the_oxygen_cores_eV": 122.78, "elements'_shares": {"O": 0.97}}, "conduction_edge": {"over_the_mean_potential_at_the_oxygen_cores_eV": 124.99, "elements'_shares": {"Ti": 0.96}}}, "changes": {"from": "rutile TiO₂, stress-free", "1000 over the mean static permittivity": {"r²SCAN+rVV10": 0.0, "PBEsol": 0.0, "LDA": 0.0, "methods_agree_on_the_sign": "too close to tell"}, "the gap, in eV": {"r²SCAN+rVV10": 0.0, "PBEsol": 0.0, "LDA": 0.0, "HSE06": 0.0, "dielectric-dependent hybrid": 0.0, "methods_agree_on_the_sign": "too close to tell"}}, "r²SCAN+rVV10_structure": {"cell_A": [[4.584, 4.584, 0.0], [4.584, -4.584, 0.0], [-4.584, 0.0, -5.901]], "fractional_positions": {"Ti": "0.3750 0.8750 0.7500; 0.1250 0.6250 0.2500; 0.8750 0.3750 0.7500; 0.2500 0.2500 0.5000; 0.6250 0.1250 0.2500; 0.0000 0.0000 0.0000; 0.7500 0.7500 0.5000; 0.5000 0.5000 0.0000", "O": "0.3750 0.1794 0.7500; 0.3750 0.5706 0.7500; 0.0544 0.7500 0.5000; 0.4456 0.7500 0.5000; 0.1250 0.3206 0.2500; 0.1250 0.9294 0.2500; 0.1956 0.5000 0.0000; 0.8750 0.0706 0.7500; 0.8750 0.6794 0.7500; 0.5544 0.2500 0.5000; 0.9456 0.2500 0.5000; 0.6250 0.4294 0.2500; 0.3044 0.0000 0.0000; 0.6956 0.0000 0.0000; 0.6250 0.8206 0.2500; 0.8044 0.5000 0.0000"}}, "notes_on_the_results": {"doubts": ["In PBEsol a vibration is so flat that the space group, and the directions of any tilts or polarisation, aren't settled."]}, "run_times": ["a search with the learned potential PET-MAD, 2 runs (24 atoms): 58 to 63 s each on 16 vCPUs (AMD EPYC, Intel Xeon).", "PBEsol relaxation in VASP, 8 runs (24 atoms): 225 to 577 s each on 16 vCPUs (AMD EPYC, Intel Xeon).", "PBEsol forces on displaced atoms in VASP, 20 runs (24 atoms): 502 to 1,180 s each on 16 vCPUs (AMD EPYC, Intel Xeon).", "r²SCAN+rVV10 relaxation in VASP, 2 runs (24 atoms): 1,466 to 1,492 s each on 16 vCPUs (AMD EPYC).", "PBEsol permittivity and Born charges by perturbation theory in VASP, 3 runs (24 atoms): 1,177 to 1,226 s each on 16 vCPUs (AMD EPYC, Intel Xeon).", "r²SCAN+rVV10 forces on displaced atoms in VASP, 6 runs (24 atoms): 461 to 1,087 s each on 16 vCPUs (AMD EPYC, Intel Xeon).", "r²SCAN+rVV10 relaxation under constant forces in VASP, 2 runs (24 atoms): 943 to 1,857 s each on 16 vCPUs (AMD EPYC).", "r²SCAN+rVV10 levels on a fine mesh in VASP (24 atoms): 458 s on 16 vCPUs (AMD EPYC).", "PBEsol relaxation under constant forces in VASP (24 atoms): 664 s on 16 vCPUs (Intel Xeon).", "PBEsol levels on a fine mesh in VASP, 3 runs (24 atoms): 144 to 295 s each on 16 vCPUs (AMD EPYC, Intel Xeon).", "LDA relaxation in VASP, 2 runs (24 atoms): 501 to 877 s each on 16 vCPUs (AMD EPYC).", "LDA forces on displaced atoms in VASP, 2 runs (24 atoms): 286 to 607 s each on 16 vCPUs (Intel Xeon).", "LDA permittivity and Born charges by perturbation theory in VASP (24 atoms): 834 s on 16 vCPUs (AMD EPYC).", "LDA relaxation under constant forces in VASP (24 atoms): 387 s on 16 vCPUs (AMD EPYC).", "LDA levels on a fine mesh in VASP (24 atoms): 145 s on 16 vCPUs (Intel Xeon).", "HSE06 single point in VASP, 2 runs (24 atoms): 488 to 667 s each on 32 vCPUs (AMD EPYC, Intel Xeon).", "dielectric-dependent hybrid single point in VASP (24 atoms): 421 s on 32 vCPUs (AMD EPYC)."]}